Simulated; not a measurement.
{"formula": "La3InO6", "space_group": "Cmc2_1", "property": "relaxed structure and formation energy", "method": {"name": "r²SCAN", "program": "dft", "known_error": "On oxides and halides in our tests, it missed measured formation enthalpies by 0.07 eV per atom and volumes by 1% on average. Its competing phases and elements may have used one too. Put on one zero, their energies agreed within 0.13 meV per atom in nine of ten, but about one magnetic run in fifty ended in another state."}, "notes": ["A learned potential took the relaxation's first steps, and DFT finished it. No distortion of lower symmetry was looked for, except any that an order of spins or orbitals brings, so the crystal may be unstable against one.", "The hull is built from a list of measured and predicted phases of these elements, in the same method. Most of those were relaxed by a learned potential and then loosely by DFT, which in a few left the potential's cell as it was.", "A label such as La1 counts that element's sites, in the structure's order.", "The formation energy is relative to double hcp La, tetragonal In and O₂ molecules.", "The gap in r²SCAN is typically 20 to 30% too narrow, by our tests."], "structure": {"cell": {"a": 9.466, "b": 11.902, "c": 5.842}, "sites": [["La", "4a", 0, 0.1034, 0], ["La", "8b", 0.1958, 0.3934, 0.0432], ["In", "4a", 0, 0.314, 0.5678], ["O", "4a", 0, 0.2823, 0.2256], ["O", "4a", 0, 0.4681, 0.734], ["O", "8b", 0.1594, 0.0135, 0.2732], ["O", "8b", 0.1595, 0.2365, 0.7569]], "relaxed_in": "r²SCAN", "before_relaxation": {"source": "a calculated one from the Alexandria database", "space_group": "Cmc2_1", "cell": {"a": 9.519, "b": 11.961, "c": 5.859}, "sites": [["La", "4a", 0, 0.103, 0], ["La", "8b", 0.1965, 0.3931, 0.043], ["In", "4a", 0, 0.3135, 0.5679], ["O", "4a", 0, 0.2827, 0.2222], ["O", "4a", 0, 0.4686, 0.7357], ["O", "8b", 0.1591, 0.0135, 0.2735], ["O", "8b", 0.1604, 0.2356, 0.7587]]}}, "values": {"formation_energy_eV_per_atom": -3.211, "energy_above_hull_meV_per_atom": 29, "cohesive_energy_eV_per_atom": 6.33, "band_gap_eV": 3.29, "gap_is_direct": false, "least_direct_gap_eV": 3.39, "density_g_per_cm3": 6.33, "volume_Å3_per_atom": 16.46, "magnetic_order": "none", "dimensions_of_bonding": 3, "is_polar": true, "nearest_neighbours_Å": {"In–O": 2.03, "La–O": 2.37}, "neighbours": {"La1": "7 O (4 at 2.44, 1 at 2.50 and 2 at 2.61 Å)", "La2": "7 O at 2.37 to 2.74 Å", "In": "4 O (1 at 2.03, 1 at 2.08 and 2 at 2.09 Å) [InO₄, with angles of 93, 98, 116 and 129°]", "O1 and O4": "1 In at 2.03 to 2.09 Å and 3 La at 2.41 to 2.61 Å", "O2": "1 In at 2.08 Å and 4 La (2 at 2.72 and 2 at 2.74 Å)", "O3": "4 La (1 at 2.37, 1 at 2.39 and 2 at 2.44 Å)"}, "shortest_distances_of_other_pairs_Å": {"La–In": 3.47, "La–La": 3.71}, "lowest_mixture_of_other_formulas": [{"formula": "La2O3", "space_group": "P-3m1", "share_of_atoms": 0.5, "formation_energy_eV_per_atom": -3.683, "structure_is_from": "the Materials Project"}, {"formula": "LaInO3", "space_group": "Pnma", "share_of_atoms": 0.5, "formation_energy_eV_per_atom": -2.798, "structure_is_from": "the Materials Project"}], "energy_above_that_mixture_meV_per_atom": 29}, "notes_on_the_results": {"notes": ["Through its 7 O, La1 shares edges with 8 La and 1 In, and corners with 2 La and 1 In. Through its 7 O, La2 shares a face with 1 La, edges with 5 La and 1 In, and corners with 5 La and 3 In. Through its 4 O, In shares edges with 3 La, and corners with 7 La.", "Another structure of this formula, one built by analogy in space group R-3, lies 2 meV per atom above the crystal, which counts as a tie, and its volume is about 3% larger.", "The relaxed crystal is itself among the listed phases, one built by analogy.", "No moments survive from a start with parallel spins.", "The band gap is indirect, from the zone-boundary point k = (0.5, 0.5, 0) to Γ. The least direct gap lies at Γ. Here k is in the reciprocal axes of the conventional cell."]}, "run_times": {"relaxation_and_ground_state": ["The learned potential PET-MAD, first guess at the structure, which DFT may not use (20 atoms): 10 s on 4 vCPUs (AMD EPYC).", "r²SCAN single point, 2 runs (20 atoms): 34 s (32 k-points, spin-polarised) and 52 s (120 k-points) on 4 vCPUs (Intel Xeon).", "r²SCAN relaxation (20 atoms, 32 k-points, 5 steps): 7 s on 16 vCPUs (AMD EPYC).", "r²SCAN single point with band energies (20 atoms, 32 k-points, bands at 56 k-points): 18 s on 16 vCPUs (AMD EPYC).", "r²SCAN single point with band energies (20 atoms, 32 k-points, bands at 11 k-points): 21 s on 4 vCPUs (AMD EPYC).", "Together these used 14 vCPU-minutes."]}}